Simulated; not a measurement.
{"formula": "C3H5NS2", "space_group": "P-1", "property": "spin–orbit splittings at the band edges", "method": {"name": "r²SCAN with spin–orbit coupling", "program": "dft", "known_error": "In our tests on 11 semiconductors with no atom heavier than tellurium, r²SCAN's split-off energies were typically 5% under the measured ones (in Carrier and Wei, arXiv:cond-mat/0403409), while its gaps are usually too narrow, and its spin splittings have had only one test against measurement (Sakano et al., arXiv:1205.3005)."}, "notes": ["The bands, and so the gap, were made self-consistent with spin–orbit coupling, with no atom moved.", "The crystal has an inversion, which with time reversal keeps every level twofold, so no band's spins are split.", "Coordinates of k are in the reciprocal axes of the conventional cell.", "The remaining notes are on the crystal's structure and ground state.", "In a crystal of molecules, the gap in r²SCAN+rVV10 was typically 35 to 45% narrower than by G₀W₀ in our tests."], "values": {"r²SCAN_gap_without_the_coupling_eV": 3.06, "r²SCAN_gap_with_the_coupling_eV": 3.06, "valence_top_at": "zone-boundary point k = (0.5, 0.5, 0.5)", "conduction_bottom_at": "zone-boundary point k = (0.5, 0.5, 0.5)", "valence_spin_splitting_meV": 0, "valence_spin_splitting_coefficient_α_eV_Å": 0, "conduction_spin_splitting_meV": 0, "conduction_spin_splitting_coefficient_α_eV_Å": 0}, "structure": {"cell": {"a": 5.376, "b": 6.393, "c": 7.531, "alpha": 84.6, "beta": 75.59, "gamma": 71.93}, "sites": [["C", "2i", 0.0727, 0.1558, 0.2299], ["C", "2i", 0.1089, 0.4611, 0.6996], ["C", "2i", 0.3083, 0.2408, 0.125], ["H", "2i", -0.002, 0.0821, 0.1367], ["H", "2i", 0.1354, 0.0308, 0.3324], ["H", "2i", 0.3132, 0.6819, 0.5929], ["H", "2i", 0.3544, 0.2138, 0.9781], ["H", "2i", 0.4876, 0.1643, 0.1778], ["N", "2i", 0.1425, 0.6589, 0.68], ["S", "2i", 0.2043, 0.536, 0.1621], ["S", "2i", 0.3307, 0.2275, 0.6079]], "relaxed_in": "r²SCAN+rVV10", "starting_structure": "a measured one from the Crystallography Open Database"}, "ground_state": {"method": "r²SCAN+rVV10", "program": "dft", "energy_above_hull_meV_per_atom": 147, "magnetic_order": "none"}, "notes_on_the_results": {"notes": ["Without the coupling, neither edge is a threefold level that lies clear of the other bands, so no split-off energy is given."]}, "run_times": {"this_property": ["r²SCAN single point (22 atoms, 48 k-points): 10 s on 4 vCPUs (AMD EPYC).", "r²SCAN single point (22 atoms, 168 k-points): 8 s on 16 vCPUs (AMD EPYC).", "r²SCAN single point with band energies (22 atoms, 48 k-points, bands at 156 k-points): 7 s on 16 vCPUs (AMD EPYC).", "r²SCAN single point with band energies (22 atoms, 48 k-points, bands at 7 k-points): 8 s on 4 vCPUs (AMD EPYC).", "r²SCAN+SOC single point with band energies (22 atoms, 48 k-points, with a search for the band edges over many further k-points): 12 s on 16 vCPUs (AMD EPYC).", "Together these used 8.4 vCPU-minutes."]}}